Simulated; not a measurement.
{"formula": "FeCo5", "space_group": "C2/m", "property": "orbital make-up of the electronic states", "method": {"name": "r²SCAN, with Löwdin's projections of the states", "program": "our DFT code", "known_error": "In our tests on 61 crystals, our DFT code and VASP agreed within 0.05 eV on a centre and 1 point on a share nine times in ten, but another choice of orbitals often changes a share by 10 to 60% of itself, and typically moves a centre by 0.1 eV, or by 0.3 for an early metal's d and 0.7 for a metal's p."}, "notes": ["Our DFT code projects the states on free atoms' orbitals, made orthogonal by Löwdin's method, and our own script averages over energy, so counts and shares are approximate.", "A shell's centre is the mean energy of the middle 80% of its filled states, over all its element's atoms, and its marks are the means around their 10% and 90% points. Its count includes its share of the bonds, so a formally empty shell has one too.", "Energies are from the Fermi level, and states are counted down to −12 eV. A shell may have gaps between its marks, so its centre is a mean and needn't be a level. Weight in a distant band can pull a mark far out, and the centre too.", "Densities of states are of both spins, and are converged to about 5%, except beside narrow peaks and in dips. Those at the Fermi level are averaged over about 0.1 eV, so beside a steep edge they take in its tail.", "The rest of the states lies in shells that aren't named, such as most elements' outer s, or in no orbital, as between the atoms. Most metals' empty p shells aren't projected on, so their neighbours' counts and shares take in part of that weight.", "The remaining notes are on the crystal's structure and ground state.", "r²SCAN puts the magnetic metals Cr, Fe and Co too low in energy beside many of their compounds, so one that has been made can seem unstable, most of all where that element is among its competing phases.", "r²SCAN can give a metal moments that are too large, or that the real one lacks, and can choose the wrong order."], "values": {"filled_shells": {"Fe 3d": {"electrons_per_atom": 6.7, "centre_eV": -3.35, "lower_mark_eV": -5.5, "upper_mark_eV": -1.6}, "Co 3d": {"electrons_per_atom": 7.7, "centre_eV": -3.19, "lower_mark_eV": -5.3, "upper_mark_eV": -1.4}}, "states_at_the_fermi_level_per_eV_per_atom": 0.75, "mean_states_per_eV_per_atom_in_ranges_from_the_fermi_level": {"−1.5 to 0 eV": 0.51, "−0.3 to 0 eV": 0.73, "0 to 0.3 eV": 0.82, "0 to 1.5 eV": 1.24}, "shares_at_the_fermi_level_percent": {"Co 3d": 80, "Fe 3d": 7, "the rest": 13}, "states_at_the_fermi_level_per_eV_per_atom_of_its_element": {"Fe 3d": 0.31, "Co 3d": 0.72}}, "structure": {"cell": {"a": 8.895, "b": 2.808, "c": 5.632, "beta": 108.44}, "sites": [["Fe", "2a", 0, 0, 0], ["Co", "2c", 0, 0, 0.5], ["Co", "4i", 0.3355, 0, 0.6673], ["Co", "4i", 0.3335, 0, 0.1675]], "relaxed_in": "r²SCAN", "starting_structure": "a calculated one from the Alexandria database"}, "ground_state": {"method": "r²SCAN", "program": "our DFT code", "energy_above_hull_meV_per_atom": 3, "magnetic_order": "ferromagnetic"}, "notes_on_the_results": {"notes": ["Within 1.5 eV of the Fermi level the density of states, per eV and atom and averaged over about 0.1 eV, is highest (1.79) at +1.25 eV. Within 1.5 eV of the Fermi level it is lowest (0.36) at −1.00 eV."]}, "run_times": {"this_property": ["Our DFT code, r²SCAN single point with density of states (6 atoms, 1,183 k-points, 7,500-point k-mesh for the density of states, spin-polarised): 1.7 min on 16 vCPUs (Intel Xeon)."]}}